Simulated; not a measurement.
{"formula": "Ta12Sn3Sb", "space_group": "Pmmm", "property": "Mössbauer parameters", "of": {"nucleus": "119Sn"}, "method": {"name": "r²SCAN", "program": "dft", "known_error": "In our tests its isomer shifts missed 27 measured ones by 0.12 mm/s on average, and its splittings were typically a quarter off, and too large for tin(II)."}, "notes": ["The parameters are for atoms at rest. Velocities are for the γ ray of 23.87 keV. The splitting has the sign of eQVzz, for the excited level's tabulated quadrupole moment Q of −132 mb (Stone, IAEA, INDC(NDS)-0833, 2021). A site's number counts its element's sites in the structure's order.", "The isomer shift is against CaSnO₃ or SnO₂, from the density at the nucleus by a straight line that is fitted to the measured shifts of 27 sites. How well it ranks similar crystals hasn't been tested.", "Spin–orbit coupling is left out, which can move the gradients at and beside Ta, Sn and Sb. In our tests it moved some heavy elements' by next to nothing, and Bi's in Bi₂Se₃ by over half."], "structure": {"cell": {"a": 5.287, "b": 5.288, "c": 10.577}, "sites": [["Ta", "2m", 0, 0.25, 0], ["Ta", "2n", 0, 0.2508, 0.5], ["Ta", "2s", 0.5, 0, 0.1247], ["Ta", "2s", 0.5, 0, 0.3752], ["Ta", "4x", 0.2505, 0.5, 0.2511], ["Sn", "1f", 0.5, 0.5, 0], ["Sn", "2q", 0, 0, 0.2499], ["Sb", "1h", 0.5, 0.5, 0.5]], "relaxed_in": "r²SCAN", "starting_structure": "a guess, made by putting other elements into another crystal's structure, and relaxing or resizing it with learned potentials"}, "values": {"sites": {"Sn1": {"isomer_shift_mm_per_s": 1.25, "quadrupole_splitting_mm_per_s": -0.06, "Vzz_1e21_V_per_m2": 0.65, "asymmetry": 0.6, "Vzz_axis": "along c"}, "Sn2": {"isomer_shift_mm_per_s": 1.24, "quadrupole_splitting_mm_per_s": 0.0, "Vzz_1e21_V_per_m2": -0.036, "asymmetry": 0.21, "Vzz_axis": "along a"}}, "mean_isomer_shift_mm_per_s": 1.25}, "ground_state": {"method": "r²SCAN", "program": "dft", "energy_above_hull_meV_per_atom": 0, "magnetic_order": "none"}, "notes_on_the_results": {"notes": ["By Löwdin's projections, Sn1's valence shell holds 1.22 s and 3.13 p electrons, of which the p orbital along the axis of Vzz holds 1.04 electrons, and the two across it 1.04 each on average; Sn2's valence shell holds 1.22 s and 3.14 p electrons, of which the p orbital along the axis of Vzz holds 1.05 electrons, and the two across it 1.04 each on average. These counts move charge from anions to cations, so they compare only between sites with like neighbours, and to about 0.03 electron. In our tests an imbalance of under 0.2 electron followed the gradient poorly. In a few test crystals an s electron was worth about +3.6 mm/s of shift, and a p electron −0.4."]}, "run_times": {"this_property": ["r²SCAN single point with electric field gradients, 2 runs (16 atoms): 23 s (294 k-points) and 30 s (648 k-points) on 16 vCPUs (Intel Xeon).", "r²SCAN single point (16 atoms, 294 k-points): 33 s on 16 vCPUs (Intel Xeon).", "Together these used 23 vCPU-minutes."]}}